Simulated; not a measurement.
{"title": "A matched pair for the selective deposition of Co: Co(iPr-amd)₂, with BuSH as the inhibitor, on Cu(111) and on SiOCH", "precursor": "Co(iPr-amd)₂ [bis(N,N'-diisopropylacetamidinato)cobalt]", "inhibitor": "BuSH [butanethiol]", "co-reactant": "H₂ [hydrogen]", "series": ["Selective deposition: each precursor, after BuSH [butanethiol], on two surfaces. The first is bare Cu(111), and the second is methylated amorphous SiO₂ (a model of SiOCH), with 2.8 Si–CH₃ and 1.4 OH per nm²"], "method": "Plane-wave PAW DFT, on periodic slabs. Learned potentials quenched any glass and proposed the poses and paths, and r²SCAN+rVV10 refined the lowest, so it gives the structures, bond lengths and charges. The other functionals' energies are single points on those structures, with hybrids only where the slab has a gap. A lower pose or path may exist, and only a few sorts of first reaction were searched. On a layer those were up to three sorts at what is left of the surface, and one attack on the inhibitor.", "known_errors": "Such calculations failed our test of whether they predict a measured selectivity. A kinetic rule, which we fixed beforehand, turned their energies into a call of growth on one surface, on the other, or with no selectivity. It was right for 22 of 50 published cases (44%), where always saying “no selectivity” is right for 25. Of the 25 selective cases it got 6 and had 3 backwards, and it called 9 of the other 25 selective. Where all the functionals agreed it was right for 19 of 38. On 24 further cases it got 11, as does that same guess. This tests the slabs, the energies and that rule together, and says nothing of any one energy's accuracy. The simpler comparisons of rates that are given here weren't tested themselves, and neither they nor the methods' agreement should be read as a forecast of whether or where a film grows. Each surface is one small, ideal patch, which is taken to stay as it is. A rate is that of the most reactive site that was found, however scarce, so a face with few such sites can seem as reactive as one with many. Steps, grain boundaries, dirt, later reactions, the precursor's decomposition in the gas and the growth of nuclei are left out, so a ratio of first steps' rates isn't a film's selectivity. This method's transition states missed our check against measurements: r²SCAN+rVV10 put 18 of 19, mostly of small molecules on silicon and metals, lower against the gas than experiments do, and was off by 0.38 eV on average (76% of their mean size, or 3.7 decades in a rate at 250 °C), and rev-vdW-DF2 by 0.30 eV (59%). A second check judged r²SCAN+rVV10's mean errors by pass marks that we fixed beforehand. Its measurements are mostly of small molecules, and its desorptions mostly of weakly bound ones, near 200 K. The 55 free-energy barriers to desorption from metals were 22% off, mostly too high, which passes, but is no better than guessing one value for all (rev-vdW-DF2 was 30% off, mostly too low, and misses). Without Au and Ag r²SCAN+rVV10's error is 32%, which would miss. The 31 on bare oxides and graphite were 18% off, which passes (rev-vdW-DF2 was 29% off, and misses). The 20 prefactors of desorption were 1.5 decades off, mostly too high, which only just passes, but is no better than guessing one value for all. The 16 free-energy barriers to a first reaction on metals were 26% off, mostly too low, which misses (rev-vdW-DF2 was 26% off, mostly too low, and misses). The 14 free-energy barriers to a layer's decomposition on metals were 51% off, mostly too high, which misses, and is no better than guessing one value for all (rev-vdW-DF2 was 50% off, and misses). The worst was four times too high, in a perfect layer that left its fragments no free site, and 3 more layers gave no value. The 10 chances that a precursor reacts at a collision were 4.2 decades off, too high in 8, which misses, and is no better than guessing one value for all (rev-vdW-DF2 was 4.0 decades off, too high in 8, and misses). About half of those references are our estimates from the dose that saturates a face, whereas the calculation is for its best site. The 12 chances that H₂ or CH₄ reacts at a collision with a metal were 1.6 decades off, too high in 12, which passes (rev-vdW-DF2 was 1.0 decades off, too high in 10, and passes). The 43 full layers' densities were 27% off, which misses. On metals the outcome was right for 42 of 43 molecules that react on heating, and 18 of 27 that leave whole, which misses. Another 5 of its slowest cases hadn't ended. No rate was checked for a precursor of Mo, Ru or Hf, on a native oxide, or for any precursor on a layer. The SiOCH slab may not be in its lowest form. ", "definitions": "Energies are electronic ones, in eV, with no zero-point term. A binding energy, a top and a reaction energy count from the surface and the molecule apart, and are negative where they lie lower. A reaction's top is its highest saddle, or what stands in for one, and its products may lie higher still. Its barrier is that top above the whole molecule's bound state, as it's given. No barrier was searched between that state and the gas or a path's start, so the desorption barrier is taken as the binding's size. A reaction's values are those of the site where its path was followed, and its product may lie lower at another. A table of the fastest reaction's rates takes each method's own fastest at each temperature. But on a layer each reaction's way in from the gas was followed too, and gives the top where it's the harder step. A layer's loss counts from the intact layer, with any co-reactant apart. It's that of one of the better-held molecules, so a weaker one may go sooner, and the last ones later. A method that has no value for it is given r²SCAN+rVV10's in the fates. Those and the uptakes are a freshly dosed layer's, before any co-reactant. A star marks what is bound to the surface, and ·H a molecule or ligand that has taken up a hydrogen.", "rates": {"about": "Rates are by transition-state theory, from each named method's energies on r²SCAN+rVV10's structures, with a value for each temperature. The spread is the range of the methods' logarithms. rev-vdW-DF2 and optB88-vdW are close kin, so their agreement shows little. Gases are ideal, with their translation, rigid rotation, symmetry number and spin. Calculated vibrations are r²SCAN+rVV10's harmonic ones, of the whole molecule and of the surface's light atoms that it engages. A small imaginary one counts as real, and any under 50 cm⁻¹ is raised to that. Estimated vibrations come from a rule of ours, which turns a gas's rigid motions into soft vibrations and is fitted to calculated ones, so their prefactors are only typical ones. On 919 calculated states, most of them outside that fit, it misses the free energy's thermal part by 12% on average (about 13-fold in a rate at 280 °C), and by far more with bulky ligands, so it's shifted to match a like calculated state where there is one. For a bulky precursor that is bonded or reacting on an insulator's layer, that shift instead comes from fits of ours to how tightly its structure is held, made on about 4,000 calculated states. With each face left out in turn, they miss those states' thermal part by 5% on average (about threefold in a rate at 250 °C). They're less sure in the most crowded states, and at a top that is no saddle. On a conductor's layer the same fits are used, and are less sure, since they were made on insulators. They're corrected there by half of their mean miss on the clean face, for that precursor or else for others. Every site is taken to cover 0.2 nm², to match the calculated one, to ignore its neighbours and to trap each molecule that strikes it while it's empty. Desorption follows from that by detailed balance. “At once” marks a constant over kT/h, about 10¹³ s⁻¹, where this theory fails and no spread is given. A reaction's rate is how fast an unreacted site is converted for good, if that were its only reaction. A product can fall back until its by-product leaves, or until a further step uses it up, which is assumed to take a second. Only the time that a site spends unreacted is counted, so a rate can exceed that step's. A layer's group that leaves as a molecule counts as lost only once it's in the gas. An H atom that splits off an arriving molecule on a metal is assumed not to return. The rate includes the wait for a molecule, so it can't exceed the collisions, and methods that all reach that limit may still differ on the barrier. Tunnelling, other conformers and a weakly bound molecule's free gliding are left out, so the spread isn't the whole error. These are single steps on an ideal face, and not rates of growth.", "celsius": [150, 250, 350], "pressures_Pa": {"precursor": 10, "inhibitor": 100, "co-reactant": 100}}, "surfaces": {"Cu(111)": {"is": "bare Cu(111)", "work_function_eV": {"r²SCAN+rVV10": 4.94}}, "SiOCH": {"is": "methylated amorphous SiO₂ (a model of SiOCH), with 2.8 Si–CH₃ and 1.4 OH per nm²", "note": "This is one patch of 1.5 nm² of one glass, whose sites differ from each other and from other patches'. It has strained small rings, and hollows about 5 Å deep. Its methyls are all on top, where a real low-k film also has them inside, and often pores.", "slab's_band_edges_from_the_vacuum_eV": {"r²SCAN+rVV10": {"highest_filled": -7.73, "lowest_empty": -1.43}, "HSE06-D3(BJ)": {"highest_filled": -8.57, "lowest_empty": -1.24}}}}, "precursor_on_the_clean_surfaces": {"Cu(111)": {"cell": "1.48 nm², 108 atoms before the gas, 3×3 k-points and 510 eV", "doubts": ["Some of these results are doubtful; see the notes after them."], "whole_molecule": {"held_by": "2 bonds between its N and the face's Cu and 2 bonds between its Co and the face's Cu", "shortest_distances_Å": {"its N to the face's Cu": 2.09, "its Co to the face's Cu": 2.5}, "its_most_stretched_bond": "Co–N, by 26%", "bader_charge_of_the_bound_molecule_e": -0.23, "binding_energy_eV": {"r²SCAN+rVV10": -2.05, "rev-vdW-DF2": -1.59, "optB88-vdW": -1.91, "spread": "0.46 eV (22%)"}, "vibrations": "calculated", "desorption": {"log10_prefactor_per_second_at_250_C": 23.2, "log10_rate_constant_per_second": {"r²SCAN+rVV10": [-0.9, 3.7, 6.8], "rev-vdW-DF2": [4.6, 8.2, 10.6], "optB88-vdW": [0.7, 5.0, 7.9], "spread": [5.5, 4.5, 3.8]}}}, "fastest_reaction_by_r²SCAN+rVV10_at_250_C": {"equation": "Co(iPr-amd)₂ → C₁₆H₃₃CoN₄* + H*, by C–H scission", "doubts": ["Some of these results are doubtful; see the notes after them."], "sort": "scission of one of its C–H bonds", "lengths_at_its_top_Å": {"C–H, parting": 1.71}, "bader_charge_of_the_gas's_atoms_at_its_end_e": -0.07, "barrier_eV": {"r²SCAN+rVV10": 0.89, "rev-vdW-DF2": 0.91, "optB88-vdW": 0.94, "spread": "0.05 eV (6%)"}, "top_eV": {"r²SCAN+rVV10": -1.16, "rev-vdW-DF2": -0.68, "optB88-vdW": -0.97, "spread": "0.48 eV (41%)"}, "reaction_energy_eV": {"r²SCAN+rVV10": -1.57, "rev-vdW-DF2": -1.16, "optB88-vdW": -1.46, "spread": "0.41 eV (26%)"}, "vibrations": "calculated", "log10_prefactor_per_second_at_250_C": 13.5, "notes_on_the_results": {"doubts": ["By r²SCAN+rVV10 at 250 °C its H could return within a second, so its rate holds only if that H is carried off."]}}, "log10_rate_of_the_fastest_reaction_per_site_per_second": {"r²SCAN+rVV10": [3.9, 4.1, 3.9], "rev-vdW-DF2": [3.5, 1.9, 0.7], "optB88-vdW": [3.6, 4.0, 3.0], "spread": [0.4, 2.2, 3.2]}, "other_reactions": [{"equation": "Co(iPr-amd)₂ → Co(iPr-amd)* + iPr-amd*", "notes_on_the_results": {"doubts": ["No path was found."]}}], "notes_on_the_results": {"doubts": ["The bound molecule has a bond far longer than in the gas (Co–N, by 26%), so it's only loosely called whole.", "The lowest pose, at -1.96 eV in r²SCAN+rVV10, has one of the molecule's own bonds open. It isn't taken as the bound molecule, as a reaction's path opens such a bond on its way. That can be easy, and a molecule that settles in that pose is held more firmly, and may face higher barriers, than is given.", "No result was reached for scission of its Co–iPr-amd bond, which might be fast."]}}, "SiOCH": {"cell": "1.45 nm², 109 atoms before the gas, 1×1 k-points and 540 eV", "whole_molecule": {"held_by": "1 hydrogen bond between its N and the face's H", "shortest_distances_Å": {"its N to the face's H": 1.75}, "bader_charge_of_the_bound_molecule_e": 0.07, "binding_energy_eV": {"r²SCAN+rVV10": -1.1, "rev-vdW-DF2": -1.04, "optB88-vdW": -1.45, "HSE06-D3(BJ)": -1.2, "ωB97M-V": -1.18, "spread": "0.41 eV (37%)"}, "vibrations": "calculated", "desorption": {"log10_prefactor_per_second_at_250_C": 20.2, "log10_rate_constant_per_second": {"r²SCAN+rVV10": [8.2, 10.5, 12.1], "rev-vdW-DF2": [8.9, 11.1, 12.6], "optB88-vdW": [4.1, 7.2, 9.2], "HSE06-D3(BJ)": [7.0, 9.5, 11.2], "ωB97M-V": [7.3, 9.8, 11.4], "spread": [4.8, 3.9, 3.4]}}}, "fastest_reaction_by_r²SCAN+rVV10_at_250_C": {"equation": "O–H* + Co(iPr-amd)₂ → O–Co(iPr-amd)* + HiPr-amd", "sort": "exchange of its iPr-amd with the face's O–H", "lengths_at_its_top_Å": {"O–H, parting": 1.08, "H–N, forming": 1.47, "Co–O, forming": 2.4}, "barrier_eV": {"r²SCAN+rVV10": 0.2, "rev-vdW-DF2": 0.3, "optB88-vdW": 0.2, "HSE06-D3(BJ)": 0.19, "ωB97M-V": 0.17, "spread": "0.13 eV (65%)"}, "top_eV": {"r²SCAN+rVV10": -0.9, "rev-vdW-DF2": -0.73, "optB88-vdW": -1.24, "HSE06-D3(BJ)": -1.01, "ωB97M-V": -1.01, "spread": "0.51 eV (57%)"}, "reaction_energy_with_the_by_product_in_the_gas_eV": {"r²SCAN+rVV10": -0.41, "rev-vdW-DF2": -0.45, "optB88-vdW": -0.7, "HSE06-D3(BJ)": -0.5, "ωB97M-V": -0.47, "spread": "0.29 eV (71%)"}, "desorption_barrier_of_the_by_product_eV": {"r²SCAN+rVV10": 1.25, "rev-vdW-DF2": 0.97, "optB88-vdW": 1.3, "HSE06-D3(BJ)": 1.27, "ωB97M-V": 1.36, "spread": "0.39 eV (31%)"}, "vibrations": "calculated", "log10_prefactor_per_second_at_250_C": 11.8}, "log10_rate_of_the_fastest_reaction_per_site_per_second": {"r²SCAN+rVV10": [4.1, 3.7, 2.5], "rev-vdW-DF2": [3.7, 2.2, 1.1], "optB88-vdW": [4.1, 4.1, 4.0], "HSE06-D3(BJ)": [4.1, 4.0, 3.3], "ωB97M-V": [4.1, 4.0, 3.3], "spread": [0.4, 1.9, 2.9]}}}, "inhibitor_on_the_clean_surfaces": {"Cu(111)": {"cell": "0.88 nm², 64 atoms before the gas, 4×4 k-points and 510 eV", "whole_molecule": {"held_by": "1 bond between its S and the face's Cu", "shortest_distances_Å": {"its S to the face's Cu": 2.34}, "bader_charge_of_the_bound_molecule_e": 0.05, "binding_energy_eV": {"r²SCAN+rVV10": -1.14, "rev-vdW-DF2": -0.9, "optB88-vdW": -1.0, "spread": "0.24 eV (21%)"}, "vibrations": "calculated", "desorption": {"log10_prefactor_per_second_at_250_C": 17.3, "log10_rate_constant_per_second": {"r²SCAN+rVV10": [4.6, 7.0, 8.7], "rev-vdW-DF2": [7.4, 9.3, 10.6], "optB88-vdW": [6.3, 8.4, 9.9], "spread": [2.8, 2.3, 1.9]}}}, "fastest_reaction_by_r²SCAN+rVV10_at_250_C": {"equation": "BuSH → SBu* + H*, by S–H scission", "doubts": ["Some of these results are doubtful; see the notes after them."], "sort": "scission of its S–H bond", "lengths_at_its_top_Å": {"S–H, parting": 1.67}, "bader_charge_of_the_gas's_atoms_at_its_end_e": -0.68, "barrier_eV": {"r²SCAN+rVV10": 0.41, "rev-vdW-DF2": 0.47, "optB88-vdW": 0.56, "spread": "0.15 eV (37%)"}, "top_eV": {"r²SCAN+rVV10": -0.73, "rev-vdW-DF2": -0.43, "optB88-vdW": -0.44, "spread": "0.30 eV (41%)"}, "reaction_energy_eV": {"r²SCAN+rVV10": -1.89, "rev-vdW-DF2": -1.42, "optB88-vdW": -1.44, "spread": "0.47 eV (25%)"}, "vibrations": "calculated", "log10_prefactor_per_second_at_250_C": 13.1, "notes_on_the_results": {"doubts": ["Its reaction energy is that of a lower form of the product, to which no way was calculated."]}}, "log10_rate_of_the_fastest_reaction_per_site_per_second": {"r²SCAN+rVV10": [5.4, 5.4, 5.3], "rev-vdW-DF2": [5.4, 5.2, 4.8], "optB88-vdW": [5.4, 5.2, 4.8], "spread": [0.0, 0.2, 0.5]}, "other_reactions": [{"equation": "BuSH → SH* + C₄H₉*", "doubts": ["Some of these results are doubtful; see the notes after them."], "r²SCAN+rVV10": {"reaction_energy_eV": -1.34}, "notes_on_the_results": {"doubts": ["At 250 °C its product mostly falls back.", "Its reaction energy is that of a lower form of the product, to which no way was calculated."]}}]}, "SiOCH": {"cell": "1.45 nm², 109 atoms before the gas, 1×1 k-points and 540 eV", "whole_molecule": {"held_by": "1 hydrogen bond between its S and the face's H and 1 hydrogen bond between its H and the face's O", "shortest_distances_Å": {"its S to the face's H": 2.22, "its H to the face's O": 2.27}, "bader_charge_of_the_bound_molecule_e": 0.06, "binding_energy_eV": {"r²SCAN+rVV10": -0.76, "rev-vdW-DF2": -0.75, "optB88-vdW": -0.96, "HSE06-D3(BJ)": -0.87, "ωB97M-V": -0.77, "spread": "0.21 eV (28%)"}, "vibrations": "calculated", "desorption": {"log10_prefactor_per_second_at_250_C": 16.9, "log10_rate_constant_per_second": {"r²SCAN+rVV10": [9.3, 10.8, 11.7], "rev-vdW-DF2": [9.4, 10.8, 11.8], "optB88-vdW": [6.8, 8.8, 10.1], "HSE06-D3(BJ)": [7.9, 9.6, 10.8], "ωB97M-V": [9.1, 10.6, 11.6], "spread": [2.6, 2.0, 1.7]}}}, "fastest_reaction_by_r²SCAN+rVV10_at_250_C": {"equation": "OH* + BuSH → SBu* + H₂O", "sort": "condensation of its S–H with the face's O–H group", "lengths_at_its_top_Å": {"S–H, parting": 1.76, "Si–O, parting": 1.8, "H–O, forming": 1.11, "Si–S, forming": 2.4}, "barrier_eV": {"r²SCAN+rVV10": 1.68, "rev-vdW-DF2": 1.66, "optB88-vdW": 1.78, "HSE06-D3(BJ)": 1.77, "ωB97M-V": 1.82, "spread": "0.16 eV (10%)"}, "top_eV": {"r²SCAN+rVV10": 0.92, "rev-vdW-DF2": 0.91, "optB88-vdW": 0.81, "HSE06-D3(BJ)": 0.89, "ωB97M-V": 1.05, "spread": "0.24 eV (26%)"}, "reaction_energy_with_the_by_product_in_the_gas_eV": {"r²SCAN+rVV10": 0.29, "rev-vdW-DF2": 0.25, "optB88-vdW": 0.14, "HSE06-D3(BJ)": 0.13, "ωB97M-V": 0.24, "spread": "0.16 eV (55%)"}, "desorption_barrier_of_the_by_product_eV": {"r²SCAN+rVV10": 0.32, "rev-vdW-DF2": 0.26, "optB88-vdW": 0.31, "HSE06-D3(BJ)": 0.26, "ωB97M-V": 0.28, "spread": "0.06 eV (19%)"}, "vibrations": "calculated and estimated", "log10_prefactor_per_second_at_250_C": 11.5}, "log10_rate_of_the_fastest_reaction_per_site_per_second": {"r²SCAN+rVV10": [-9.9, -9.6, -8.1], "rev-vdW-DF2": [-11.6, -9.5, -8.0], "optB88-vdW": [-9.2, -8.5, -7.2], "HSE06-D3(BJ)": [-8.3, -9.2, -7.8], "ωB97M-V": [-10.4, -10.2, -9.1], "spread": [3.3, 1.7, 1.9]}, "other_reactions": [{"equation": "BuSH → SBu* + H*, by S–H scission, opening one of the face's Si–O bonds", "r²SCAN+rVV10": {"reaction_energy_eV": -0.4}, "notes_on_the_results": {"doubts": ["At 250 °C its product mostly falls back."]}}]}}, "inhibitor_layers": {"Cu(111)": {"form": "a layer of C₄H₉S from BuSH, held by S–Cu bonds (BuSH → C₄H₉S* + ½ H₂)", "molecules_in_the_cell": 9, "molecules_per_nm2": 6.1, "height_Å": 7.9, "bonds_to_the_face": {"S–Cu": {"for_each_molecule": 3.0, "mean_Å": 2.31}}, "share_of_the_face_hidden_from_above": 0.97, "widest_opening_from_above_Å": 0.4, "widest_opening_with_one_missing_Å": 2.2, "energy_of_adding_the_first_eV": {"r²SCAN+rVV10": -1.59, "rev-vdW-DF2": -1.2, "optB88-vdW": -1.23, "spread": "0.39 eV (25%)"}, "loss_by_heat": {"equation": "C₄H₉S* → C₄H₉* + S*", "doubts": ["Some of these results are doubtful; see the notes after them."], "top_eV": {"r²SCAN+rVV10": 1.55, "rev-vdW-DF2": 1.43, "optB88-vdW": 1.41, "spread": "0.14 eV (9%)"}, "reaction_energy_eV": {"r²SCAN+rVV10": 1.39, "rev-vdW-DF2": 1.29, "optB88-vdW": 1.25, "spread": "0.14 eV (10%)"}, "vibrations": "calculated and estimated", "log10_rate_of_crossing_its_top_per_molecule_per_second": {"r²SCAN+rVV10": [-5.1, -1.6, 0.7], "rev-vdW-DF2": [-3.7, -0.5, 1.7], "optB88-vdW": [-3.4, -0.3, 1.9], "spread": [1.7, 1.3, 1.2]}, "notes_on_the_results": {"doubts": ["By r²SCAN+rVV10 at 250 °C its product mostly falls back, so its rate of crossing is an upper limit on its decomposing by this path.", "In C₄H₉S* → C₄H₉* + S* nothing was followed to the gas. Its products lie where the path ended, which may be far above their lowest places. So the molecule may decompose nearly as fast as it crosses that top."]}}, "loss_by_H₂": {"equation": "C₄H₉S* + H₂ → BuSH + H*", "top_eV": {"r²SCAN+rVV10": 1.17, "rev-vdW-DF2": 1.17, "optB88-vdW": 1.22, "spread": "0.05 eV (4%)"}, "reaction_energy_with_the_by_product_in_the_gas_eV": {"r²SCAN+rVV10": 1.69, "rev-vdW-DF2": 1.47, "optB88-vdW": 1.7, "spread": "0.23 eV (14%)"}, "the_same_with_the_product_settled_to_a_lower_form_which_the_rates_do_not_use_eV": {"r²SCAN+rVV10": 1.4, "rev-vdW-DF2": 1.22, "optB88-vdW": 1.45, "spread": "0.23 eV (16%)"}, "vibrations": "calculated", "notes_on_the_results": {"doubts": ["This is of H₂'s binding. No bound state of the whole molecule was found."]}}}, "SiOCH": {"no_layer": "No layer was built, since by r²SCAN+rVV10 the whole molecule leaves within a second even at 100 °C, and no reaction that was found would leave a lasting product within an hour at 1 kPa and up to 400 °C."}}, "precursor_on_a_full_layer": {"Cu(111)": {"note": "These take the layer as given, though r²SCAN+rVV10 doesn't show it to stay at 350 °C.", "cell": "1.48 nm², with 234 atoms in the slab and its layer, 2×2 k-points and a cutoff of 510 eV", "not_searched": ["The clean face's reaction Co(iPr-amd)₂ → Co(iPr-amd)* + iPr-amd* wasn't searched here."], "whole_molecule": {"held_by": "no bond or hydrogen bond, going by distances", "shortest_distances_Å": {"its H to an inhibitor's H": 2.23}, "height_of_its_Co_above_the_undisturbed_layer's_highest_heavy_atom_Å": 5.1, "bader_charge_of_the_bound_molecule_e": 0.01, "binding_energy_eV": {"r²SCAN+rVV10": -0.56, "rev-vdW-DF2": -0.54, "optB88-vdW": -0.85, "spread": "0.31 eV (55%)"}, "vibrations": "estimated", "desorption": {"log10_rate_constant_per_second": {"r²SCAN+rVV10": ["at once", "at once", "at once"], "rev-vdW-DF2": ["at once", "at once", "at once"], "optB88-vdW": [11.7, "at once", "at once"]}}}, "fastest_reaction_by_r²SCAN+rVV10_at_250_C": {"equation": "[C₄H₉S]* + Co(iPr-amd)₂ → iPr-amd* + [C₄H₉S]Co(iPr-amd)*, where the inhibitor's group is in square brackets", "doubts": ["Its way in between the inhibitors wasn't followed all the way from the gas, and may have a higher point.", "Some of these results are doubtful; see the notes after them."], "sort": "an attack at the S that anchors the inhibitor, with a ligand going to the face's Cu", "vibrations": "estimated", "notes_on_the_results": {"doubts": ["Its energy rises all the way to its products, with no transition state. By r²SCAN+rVV10 at 250 °C its product mostly falls back, so its rate rests on the assumed further step, and would be higher if that is quicker.", "Its product is a neutral CoCuC₂₀H₄₃N₄S with no bond to the face or the layer, which could desorb. That wasn't calculated, so its rate isn't that of anything's staying, and leaves out any escape before that product falls back.", "The search drew one of the face's own Cu atoms 9.3 Å up, and the energies include that. No barrier to that was calculated.", "The search drew one of the face's own Cu atoms 9.4 Å up in the products, and the energies include that. No barrier to that was calculated."]}}, "log10_rate_of_the_fastest_reaction_per_site_per_second": {"r²SCAN+rVV10": [-38.7, -34.5, -31.6], "rev-vdW-DF2": [-32.0, -29.1, -27.1], "optB88-vdW": [-24.0, -22.6, -21.6], "spread": [14.7, 11.9, 10.0]}}}, "precursor_on_a_layer_with_one_molecule_missing": {"Cu(111)": {"note": "These take the layer as given, though r²SCAN+rVV10 doesn't show it to stay at 350 °C.", "cell": "1.48 nm², with 220 atoms in the slab and its layer, 2×2 k-points and a cutoff of 510 eV", "not_searched": ["The clean face's reaction Co(iPr-amd)₂ → Co(iPr-amd)* + iPr-amd* wasn't searched here."], "whole_molecule": {"held_by": "no bond or hydrogen bond, going by distances", "shortest_distances_Å": {"its H to an inhibitor's H": 2.26}, "height_of_its_Co_above_the_undisturbed_layer's_highest_heavy_atom_Å": 2.7, "bader_charge_of_the_bound_molecule_e": 0.01, "binding_energy_eV": {"r²SCAN+rVV10": -0.68, "rev-vdW-DF2": -0.6, "optB88-vdW": -1.14, "spread": "0.54 eV (79%)"}, "vibrations": "estimated", "desorption": {"log10_rate_constant_per_second": {"r²SCAN+rVV10": ["at once", "at once", "at once"], "rev-vdW-DF2": ["at once", "at once", "at once"], "optB88-vdW": [8.3, 10.7, 12.3]}}}, "fastest_reaction_by_r²SCAN+rVV10_at_250_C": {"equation": "Co(iPr-amd)₂ → C₁₆H₃₃CoN₄* + H*, by C–H scission", "doubts": ["Its way in between the inhibitors wasn't followed all the way from the gas, and may have a higher point.", "Some of these results are doubtful; see the notes after them."], "sort": "scission of one of its C–H bonds", "lengths_at_its_top_Å": {"C–H, parting": 2.02}, "reaction_energy_eV": {"r²SCAN+rVV10": 2.33, "rev-vdW-DF2": 1.83, "optB88-vdW": 1.28, "spread": "1.05 eV (45%)"}, "vibrations": "estimated", "log10_prefactor_per_second_at_250_C": 11.7, "notes_on_the_results": {"doubts": ["By r²SCAN+rVV10 at 250 °C its H could return within a second, so its rate holds only if that H is carried off.", "Its saddle wasn't followed down to the reactants and the products.", "Its product is a neutral CoC₁₆H₃₃N₄ with no bond to the face or the layer, which could desorb. That wasn't calculated, so its rate isn't that of anything's staying, and leaves out any escape before that product falls back.", "The search moved inhibitors by up to 2.3 Å across the face, and the energies include that. No barrier to those moves was calculated, so the layer may block more than this shows.", "The search drew one of the face's own Cu atoms 3.3 Å up, and the energies include that. No barrier to that was calculated.", "The search drew one of the face's own Cu atoms 3.1 Å up in the products, and the energies include that. No barrier to that was calculated."]}}, "log10_rate_of_the_fastest_reaction_per_site_per_second": {"r²SCAN+rVV10": [-37.4, -31.2, -27.0], "rev-vdW-DF2": [-33.8], "optB88-vdW": [-25.3, -21.4, -18.7]}}}, "comparison": {"about": "These are calculated steps on ideal slabs, and no forecast of whether or where a film grows, even where the methods agree. A rule that we built on such steps called 22 of 50 published cases of selective deposition rightly (44%), where always saying “no selectivity” gets 25. What follows comes from the same states as the rates above. The precursor's uptake is how often an empty site gains it for at least a second. Where the bound molecule stays that long, every collision is assumed to count, less any that a calculated saddle before that state turns back. Otherwise it's the collisions times the chance of its likeliest reaction that leaves its central atom there. It has a range where a product can fall back or carry that atom off, or where the whole molecule, if it ignored its neighbours, would fill most sites but leaves within a second, as the further step that uses that state up takes a second or no time. Where r²SCAN+rVV10 has a by-product leave within that second, its calculated exit is the further step, and gives no range. By our own criterion the inhibitor stays where a lone molecule takes the layer's form within 100 s at 100 Pa, and then can't return to the gas within a second. A form that loses an H to a metal, or an acidic one to a bare metallic nitride's N or a metal's adsorbed O (whose hop to the metal is assumed), stays instead unless it's over 0.2 eV uphill in free energy, with that H adsorbed or gone as H₂ at 0.1 Pa, and always where we lack the H's energy. The layer is then taken to be complete, unless heat removes one of its molecules, or takes one over the top of a scission on a metal (other than a β hydrogen's), within a second, which may only thin it, and the precursor then has no rate. Nor has it where a form that wouldn't last crosses such a top, or loses one of two fragments other than H, sooner than it returns to the gas. Otherwise, where no form stays the surface is taken to be clean, though a few molecules may still break there, and where only another form does, whose layer wasn't calculated, the precursor has no rate. A layer is full by our own cut-off on what a further molecule gains, and a missing molecule's site is as it was before the inhibitor came. Further bonds, cross-links and reactions of a molecule's leftover ligands are left out, and only a few sorts of loss were searched. A form that has given off a by-product is assumed not to return, though on a hydroxylated oxide it might, by taking a neighbouring OH's proton.", "the_inhibitor's_fate": {"Cu(111)": {"r²SCAN+rVV10": ["stays", "stays", "may decompose"], "rev-vdW-DF2": ["stays", "stays", "may decompose"], "optB88-vdW": ["stays", "stays", "thins or decomposes"]}, "SiOCH": {"r²SCAN+rVV10": ["reacts too slowly to stay", "reacts too slowly to stay", "reacts too slowly to stay"], "rev-vdW-DF2": ["reacts too slowly to stay", "reacts too slowly to stay", "reacts too slowly to stay"], "optB88-vdW": ["reacts too slowly to stay", "reacts too slowly to stay", "reacts too slowly to stay"], "HSE06-D3(BJ)": ["reacts too slowly to stay", "reacts too slowly to stay", "reacts too slowly to stay"], "ωB97M-V": ["reacts too slowly to stay", "reacts too slowly to stay", "reacts too slowly to stay"]}}, "log10_of_the_precursor's_uptake_on_Cu(111)_over_that_on_SiOCH": {"without the inhibitor": {"r²SCAN+rVV10": [0.0, 0.4, 1.4], "rev-vdW-DF2": [-0.1, -0.4, -0.5], "optB88-vdW": [0.0, -0.1, -1.1], "spread": [0.1, 0.8, 2.5]}}, "at_250_C": {"the inhibitor": "By r²SCAN+rVV10, on Cu(111) the inhibitor stays, and on SiOCH it reacts too slowly to stay. On Cu(111) heat breaks up a better-held molecule of the layer in very roughly 10^2 s (C₄H₉S* → C₄H₉* + S*, +1.4 eV), though its fragments lie so high, where its path ended, that they would nearly always rejoin. What that leaves can differ from the calculated gap.", "without the inhibitor": "By r²SCAN+rVV10, on Cu(111) the precursor is taken up by reacting (Co(iPr-amd)₂ → C₁₆H₃₃CoN₄* + H*, by C–H scission), at about 10^4 s⁻¹. On Cu(111) that holds only if the H that it loses doesn't return. On SiOCH the precursor is taken up by reacting (O–H* + Co(iPr-amd)₂ → O–Co(iPr-amd)* + HiPr-amd), at about 10^4 s⁻¹. Its calculated uptake is within tenfold on the two by all 3 methods. It's over 1 s⁻¹ on both by all 3 methods."}}, "run_times": {"about": "Measured hours of all the calculations that this pair draws on, most of which other records share. A card is a GPU.", "programs": ["dft", "dft", "PET-MAD-S 1.6.0", "dft-python", "simple-dftd3 1.7"], "r²SCAN+rVV10": {"core_hours": 7812.31}, "rev-vdW-DF2": {"core_hours": 288.28}, "optB88-vdW": {"core_hours": 303.62}, "HSE06-D3(BJ)": {"core_hours": 44.25, "card_hours": 0.04}, "ωB97M-V": {"core_hours": 126.71, "card_hours": 0.08}, "searches, and other runs": {"core_hours": 908.65, "card_hours": 0.21}}}